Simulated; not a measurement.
{"property": "core-level binding energies and their shifts (XPS)", "molecule": "Hf(NEt2)4", "molecule_name": "tetrakis(diethylamido)hafnium", "structure_from": "One conformer of a single free molecule, which r²SCAN+rVV10 in our DFT code relaxed from the learned potential OrbMol's. Some such vapours are largely dimers, and some of these compounds may never have been made.", "series": ["Core levels of compounds of Hf, as free molecules, changing the ligands", "Core levels of the compounds M(NEt2)4, as free molecules, changing the central atom M"], "definition": "A binding energy is the energy that takes one electron out of that atom's core shell, with the other electrons relaxed and the nuclei held, as in the main line of an X-ray photoelectron spectrum (XPS). It counts from the vacuum level. A shift is this line less the other, so that a positive one is a higher binding energy. Its initial-state part is the change in the depth of the shell's Kohn–Sham level without a hole, and its final-state part is the rest, which is negative where the hole is better screened. Satellites, multiplets and vibrations are left out.", "method": "Plane-wave PAW DFT in VASP 6.6.1, in r²SCAN, HSE06, RPBE and PBEsol, all on that one structure, with a cutoff of 450 eV, real-space projectors, Gaussian smearing of 0.05 eV and a cube 20 Å wide, with the Coulomb kernel cut off. The PAW files are Hf_sv_GW, C, N_GW and H. Each energy is the difference of two self-consistent total energies, with and without the hole (ΔSCF). The hole is spherical and has no spin, and the rest of the core is frozen. The runs have no spin. The electron leaves the molecule. With a hole the bands' fillings are held, with few or no empty bands, so VASP's warnings of too few bands and of their order are expected. The energy is minimised until a step gains under 3 meV, or for at most 40 steps (twice, if those still gain over 30), in PBEsol from the ground state's orbitals, and then in each other functional from the last one's. That aims at the state which grows out of the ground state, though where the hole pulls an empty level down, electrons can drift into it. Charges are Bader's, from critic2, and count the hole's own. They're only a rough guide to a shift, since a hole makes its atom's basin swell, and the border between two atoms of one element moves easily.", "scale": "The calculation gives only differences, so each functional is made to match one measured line of each element, which no shift depends on: Hf 4f7/2 at 14.2 eV from the Fermi level in hafnium (as given by the X-Ray Data Booklet), with HSE06 made to match r²SCAN on HfCl4 gas instead; C 1s at 290.84 eV in CH4 gas (as given by Wang and Chong, 2025); N 1s at 405.52 eV in NH3 gas (as given by Jana and Herbert, 2023). ", "known_errors": "Our lab check was on free molecules. r²SCAN missed 90 measured shifts between two gases or two atoms of one by 0.14 eV on average, or 7% of their mean size (HSE06 by 0.16 eV, RPBE by 0.21 eV and PBEsol by 0.17 eV), and by 0.8 at most, and had the right sign in 86 of the 86 of 0.2 eV or more. That met our own marks. It didn't cover all of this molecule's elements. A transition metal's own line in a compound is less sure: r²SCAN missed 6 measured shifts of Ti, Cr, Fe and Co between gases by 0.45 eV on average, or 18% (HSE06 by 0.30 eV). The scale of Hf is set in a metallic crystal, and carries over to other materials less well. On such scales r²SCAN's binding energies of gases were off from measurements by -0.1 to +0.1 eV for Sn, -1.2 to -0.3 eV for Ti, -1.1 to -0.3 eV for Cr, +0.3 to +0.4 eV for Fe and +0.2 to +0.9 eV for Co (at most 0.3%), and no other element was tested. A distance between such a line and another element's has that error too, and shifts between like compounds should be surer. On the molecules by which we chose the PAW files, r²SCAN's shifts differed on average from those of all-electron PySCF, whose whole core relaxes, by 0.04 eV for Hf (2%; 3 molecules; 0.25 eV in the final-state part alone), 0.05 eV for C (1%; 10 molecules; 0.03 eV in the final-state part alone) and 0.04 eV for N (1%; 8 molecules; 0.02 eV in the final-state part alone). A line also depends on its structure: bonds 0.02 Å shorter moved one molecule's Hf 4f by 0.22 eV.", "lines": [{"line": "Hf 4f7/2", "atom": "Hf1", "which_is": "Hf bonded to 4 N", "atoms_like_it_with_itself": 1, "bond_lengths_ang": {"N": [2.04, 2.04, 2.05, 2.05]}, "binding_energy_eV": {"r²SCAN": 20.05, "HSE06": 20.05, "RPBE": 19.84, "PBEsol": 19.78}, "shifts": [{"from": "free HfCl4's Hf bonded to 4 Cl", "eV": {"r²SCAN": -4.22, "HSE06": -4.22, "RPBE": -4.07, "PBEsol": -4.11}, "initial-state_part_in_r²SCAN_eV": -3.67, "final-state_part_in_r²SCAN_eV": -0.55}], "in_r²SCAN": {"bader_charge_without_and_with_the_hole_e": [2.32, 2.31]}}, {"line": "C 1s", "atom": "C2", "which_is": "C bonded to 3 H and C", "atoms_like_it_with_itself": 8, "bond_lengths_ang": {"H": [1.09, 1.09, 1.09], "C": [1.52]}, "binding_energy_eV": {"r²SCAN": 289.97, "HSE06": 289.99, "RPBE": 289.91, "PBEsol": 289.96}, "shifts": [{"from": "free CH4's C bonded to 4 H", "eV": {"r²SCAN": -0.87, "HSE06": -0.85, "RPBE": -0.93, "PBEsol": -0.88}, "initial-state_part_in_r²SCAN_eV": 0.11, "final-state_part_in_r²SCAN_eV": -0.98}], "in_r²SCAN": {"bader_charge_without_and_with_the_hole_e": [-0.03, -1.13], "range_of_the_like_atoms'_initial-state_shifts_from_this_one_eV": [-0.03, 0.1]}}, {"line": "C 1s", "atom": "C3", "which_is": "C bonded to 2 H, N and C", "atoms_like_it_with_itself": 8, "bond_lengths_ang": {"H": [1.1, 1.1], "N": [1.46], "C": [1.53]}, "binding_energy_eV": {"r²SCAN": 290.6, "HSE06": 290.65, "RPBE": 290.51, "PBEsol": 290.62}, "shifts": [{"from": "free CH4's C bonded to 4 H", "eV": {"r²SCAN": -0.24, "HSE06": -0.19, "RPBE": -0.33, "PBEsol": -0.22}, "initial-state_part_in_r²SCAN_eV": 1.03, "final-state_part_in_r²SCAN_eV": -1.27}], "in_r²SCAN": {"bader_charge_without_and_with_the_hole_e": [0.43, -0.71], "range_of_the_like_atoms'_initial-state_shifts_from_this_one_eV": [-0.03, 0.3]}}, {"line": "N 1s", "atom": "N4", "which_is": "N bonded to 2 C and Hf", "atoms_like_it_with_itself": 4, "bond_lengths_ang": {"C": [1.45, 1.46], "Hf": [2.05]}, "binding_energy_eV": {"r²SCAN": 402.51, "HSE06": 402.58, "RPBE": 402.45, "PBEsol": 402.7}, "shifts": [{"from": "free NH3's N bonded to 3 H", "eV": {"r²SCAN": -3.01, "HSE06": -2.94, "RPBE": -3.07, "PBEsol": -2.82}, "initial-state_part_in_r²SCAN_eV": -0.56, "final-state_part_in_r²SCAN_eV": -2.45}], "in_r²SCAN": {"bader_charge_without_and_with_the_hole_e": [-1.29, -1.2], "range_of_the_like_atoms'_initial-state_shifts_from_this_one_eV": [-0.05, 0.15]}}], "agreement_of_the_functionals": {"shifts_whose_sign_they_agree_on": 4, "shifts_whose_sign_they_disagree_on": 0, "their_mean_span": "0.15 eV, or 7% of the shifts' mean size"}, "structure": {"about": "In Å. The atoms with lines are numbered.", "atoms": ["Hf1 0.00 0.00 0.00", "C2 3.08 -0.31 1.40", "C3 0.17 0.87 2.97", "N4 1.72 -0.97 -0.55", "C -0.92 1.57 3.77", "N -0.32 -0.12 2.02", "C -1.08 -1.21 2.62", "C -0.28 -2.09 3.58", "H -1.68 1.99 3.10", "H -1.43 0.89 4.46", "H -0.50 2.38 4.36", "H 0.73 1.62 2.40", "H 0.89 0.43 3.67", "H -1.97 -0.83 3.13", "H -1.46 -1.84 1.81", "H 0.61 -2.49 3.08", "H 0.06 -1.52 4.45", "H -0.88 -2.92 3.93", "C -1.79 -3.05 -2.18", "C -1.69 -2.31 -0.85", "N -1.57 -0.87 -0.97", "C -2.66 -0.21 -1.68", "C -4.02 -0.34 -1.00", "H -1.75 -4.13 -2.02", "H -0.96 -2.78 -2.84", "H -2.72 -2.83 -2.70", "H -2.55 -2.60 -0.22", "H -0.80 -2.68 -0.32", "H -2.73 -0.58 -2.71", "H -2.41 0.85 -1.76", "H -3.97 0.02 0.03", "H -4.35 -1.38 -0.97", "H -4.78 0.23 -1.54", "C -0.85 3.85 0.85", "C -1.11 2.65 -0.06", "N 0.09 1.96 -0.53", "C 0.96 2.82 -1.32", "C 2.01 2.04 -2.09", "H -0.23 3.56 1.70", "H -0.36 4.65 0.31", "H -1.80 4.24 1.24", "H -1.72 2.98 -0.92", "H -1.74 1.92 0.48", "H 1.46 3.56 -0.68", "H 0.35 3.40 -2.03", "H 1.54 1.34 -2.78", "H 2.64 2.72 -2.66", "H 2.64 1.46 -1.41", "C 2.99 -1.13 0.13", "C 1.75 -1.52 -1.91", "C 1.93 -3.03 -1.98", "H 2.91 0.75 1.19", "H 4.06 -0.41 1.86", "H 2.33 -0.63 2.12", "H 3.80 -0.83 -0.55", "H 3.18 -2.19 0.38", "H 2.56 -1.04 -2.48", "H 0.81 -1.25 -2.41", "H 1.86 -3.38 -3.02", "H 1.16 -3.55 -1.40", "H 2.90 -3.34 -1.59"]}, "run_times": ["the ground state of a molecule in VASP, in PBEsol and then RPBE and then r²SCAN and then HSE06 (61 atoms): 1,292 s on 16 vCPUs (AMD EPYC).", "a core hole of a molecule in VASP, in PBEsol and then RPBE and then r²SCAN and then HSE06, 4 runs (61 atoms): 556 to 682 s each on 16 vCPUs (AMD EPYC)."]}